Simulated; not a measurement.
{"formula": "HAs2PO6", "space_group": "P2_1/c", "property": "electric field gradients and quadrupole couplings", "method": {"name": "r²SCAN+rVV10", "program": "dft", "known_error": "In our tests on 74 crystals, 83 quadrupole couplings of various elements lay typically 10% from the measured ones, and within 25% four times in five, though small ones can be far off."}, "notes": ["The gradients are for atoms at rest. Vzz is the tensor's principal value of largest size. A coupling is the size of eQVzz/h, for the isotope's tabulated quadrupole moment Q (Stone, IAEA, INDC(NDS)-0833, 2021). A site's number counts its element's sites in the structure's order.", "Our tests had no ²H. Where water or a CH₃, NH₃ or NH₄ group turns, a measured coupling is an average, and can be far smaller.", "The remaining notes are on the crystal's structure and ground state.", "The gap in r²SCAN+rVV10 is typically 20 to 30% too narrow, by our tests."], "caution": "Some of these results are doubtful; see the notes after them.", "values": {"sites": {"H": {"Vzz_1e21_V_per_m2": 3.25, "asymmetry": 0.1, "isotope": "2H", "quadrupole_coupling_size_MHz": 0.224, "highest_NQR_line_MHz": 0.174}, "As1": {"Vzz_1e21_V_per_m2": -31.9, "asymmetry": 0.46, "Vzz_axis": "at 49° to its shortest bond (to O)", "isotope": "75As", "quadrupole_coupling_size_MHz": 240, "highest_NQR_line_MHz": 124}, "As2": {"Vzz_1e21_V_per_m2": -29.4, "asymmetry": 0.34, "Vzz_axis": "at 39° to its shortest bond (to O)", "isotope": "75As", "quadrupole_coupling_size_MHz": 221, "highest_NQR_line_MHz": 113}, "P": {"Vzz_1e21_V_per_m2": -2.59, "asymmetry": 0.52}, "O1": {"Vzz_1e21_V_per_m2": 12.4, "asymmetry": 0.46, "isotope": "17O", "quadrupole_coupling_size_MHz": 7.68, "highest_NQR_line_MHz": 2.22}, "O2": {"Vzz_1e21_V_per_m2": 7.75, "asymmetry": 0.42, "isotope": "17O", "quadrupole_coupling_size_MHz": 4.8, "highest_NQR_line_MHz": 1.39}, "O3": {"Vzz_1e21_V_per_m2": -12.3, "asymmetry": 0.87, "isotope": "17O", "quadrupole_coupling_size_MHz": 7.61, "highest_NQR_line_MHz": 2.06}, "O4": {"Vzz_1e21_V_per_m2": 11.2, "asymmetry": 0.52, "isotope": "17O", "quadrupole_coupling_size_MHz": 6.95, "highest_NQR_line_MHz": 1.99}, "O5": {"Vzz_1e21_V_per_m2": 13.3, "asymmetry": 0.76, "isotope": "17O", "quadrupole_coupling_size_MHz": 8.25, "highest_NQR_line_MHz": 2.27}, "O6": {"Vzz_1e21_V_per_m2": 11.9, "asymmetry": 0.55, "isotope": "17O", "quadrupole_coupling_size_MHz": 7.38, "highest_NQR_line_MHz": 2.1}}}, "structure": {"cell": {"a": 4.91, "b": 9.443, "c": 12.59, "beta": 113.31}, "sites": [["H", "4e", 0.1471, 0.1139, 0.263], ["As", "4e", 0.0977, 0.0576, 0.8738], ["As", "4e", 0.2323, 0.0441, 0.6486], ["P", "4e", 0.2868, 0.7549, 0.364], ["O", "4e", -0.1432, 0.1277, 0.587], ["O", "4e", -0.1255, 0.2318, 0.2642], ["O", "4e", 0.2139, 0.4711, 0.7347], ["O", "4e", 0.3022, 0.6179, 0.4338], ["O", "4e", 0.3222, 0.0927, 0.7938], ["O", "4e", 0.6159, 0.7997, 0.3965]], "relaxed_in": "r²SCAN+rVV10", "starting_structure": "a calculated one from the Materials Project"}, "ground_state": {"method": "r²SCAN+rVV10", "program": "dft", "energy_above_hull_meV_per_atom": 49, "magnetic_order": "none"}, "notes_on_the_results": {"notes": ["By Löwdin's projections, As1's p orbital along the axis of Vzz holds 0.94 electrons, and the two across it 0.54 each on average; As2's p orbital along the axis of Vzz holds 0.90 electrons, and the two across it 0.54 each on average. These counts move charge from anions to cations, so they compare only between sites with like neighbours, and to about 0.03 electron. In our tests such counts followed large changes of a gradient, but not always those of about 10%.", "Where the asymmetry is near 1, Vzz's sign and axis say little.", "The remaining notes are on the crystal's structure and ground state.", "The crystal's relaxation moved far from the starting structure."]}, "run_times": {"this_property": ["r²SCAN+rVV10 single point with electric field gradients (40 atoms, 72 k-points): 23 s on 16 vCPUs (AMD EPYC).", "r²SCAN+rVV10 single point (40 atoms, 72 k-points): 30 s on 16 vCPUs (AMD EPYC).", "Together these used 14 vCPU-minutes."]}}